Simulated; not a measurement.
{"formula": "YScSi4CN6", "space_group": "P6_3mc", "property": "band gap", "method": {"name": "HSE06, without phonons or spin–orbit coupling, but for the values that name the coupling", "program": "dft", "known_error": "In our tests on 150 semiconductors to which it gave 1 to 4 eV, HSE06 missed the measured gap by 0.3 eV on average, and was up to about 1 eV too narrow in ionic ones."}, "structure": {"cell": {"a": 5.858, "c": 9.842}, "sites": [["Y", "2b", "1/3", "2/3", 0], ["Sc", "2b", "1/3", "2/3", 0.3353], ["Si", "2a", 0, 0, 0.3983], ["Si", "6c", 0.1692, 0.8308, 0.6388], ["C", "2a", 0, 0, 0.2106], ["N", "6c", 0.1587, 0.8413, 0.4619], ["N", "6c", 0.4979, 0.5021, 0.6849]], "relaxed_in": "r²SCAN", "starting_structure": "a calculated one from the Open Quantum Materials Database"}, "values": {"band_gap_eV": 3.39, "gap_type": "direct", "valence_top_at": "Γ", "conduction_bottom_at": "Γ", "least_direct_gap_eV": 3.39, "band_gap_with_spin_orbit_eV": 3.38}, "ground_state": {"method": "r²SCAN", "program": "dft", "energy_above_hull_meV_per_atom": 36, "band_gap_eV": 2.72, "magnetic_order": "none"}, "notes_on_the_results": {"notes": ["The gap with spin–orbit coupling is HSE06's, less the 0.01 eV that the coupling takes from the gap in r²SCAN on this structure."]}, "run_times": {"this_property": ["HSE06 single point with band energies (26 atoms, 48 k-points, bands at 4 k-points): 45 s on 16 vCPUs (AMD EPYC).", "r²SCAN+SOC single point with band energies (26 atoms, 48 k-points, with a search for the band edges over many further k-points): 47 s on 16 vCPUs (AMD EPYC).", "Together these used 25 vCPU-minutes.", "Of these, the runs added for a study of the band edges with spin–orbit coupling (methods run: r²SCAN+SOC) used 13 vCPU-minutes.", "A calculation may also rest on runs that weren't added for it."]}}